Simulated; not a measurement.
{"formula": "CsH3P2O6", "space_group": "P-1", "property": "electric field gradients and quadrupole couplings", "method": {"name": "r²SCAN", "program": "dft", "known_error": "In our tests on 74 crystals, 83 quadrupole couplings of various elements lay typically 10% from the measured ones, and within 25% four times in five, though small ones can be far off."}, "notes": ["The gradients are for atoms at rest. Vzz is the tensor's principal value of largest size. A coupling is the size of eQVzz/h, for the isotope's tabulated quadrupole moment Q (Stone, IAEA, INDC(NDS)-0833, 2021). A site's number counts its element's sites in the structure's order.", "Our tests had no ²H. Where water or a CH₃, NH₃ or NH₄ group turns, a measured coupling is an average, and can be far smaller.", "The remaining notes are on the crystal's structure and ground state.", "The gap in r²SCAN is typically 20 to 30% too narrow, by our tests."], "caution": "Some of these results are doubtful; see the notes after them.", "structure": {"cell": {"a": 7.468, "b": 7.588, "c": 7.822, "alpha": 88.66, "beta": 64.75, "gamma": 61.62}, "sites": [["Cs", "2i", 0.0403, 0.3026, 0.2704], ["H", "2i", 0.0901, 0.7945, 0.2584], ["H", "2i", 0.3841, 0.2107, 0.8257], ["H", "2i", 0.4585, 0.7097, 0.6775], ["P", "2i", 0.3482, 0.0323, 0.6356], ["P", "2i", 0.4552, 0.5712, 0.1435], ["O", "2i", 0.1384, 0.2105, 0.6382], ["O", "2i", 0.2398, 0.7944, 0.1977], ["O", "2i", 0.3446, 0.41, 0.876], ["O", "2i", 0.3353, 0.8346, 0.6458], ["O", "2i", 0.3828, 0.4503, 0.2873], ["O", "2i", 0.4002, 0.0672, 0.8009]], "relaxed_in": "r²SCAN", "starting_structure": "a calculated one from the Materials Project"}, "values": {"sites": {"Cs": {"Vzz_1e21_V_per_m2": 1.25, "asymmetry": 0.89, "isotope": "133Cs", "quadrupole_coupling_size_MHz": 0.103, "highest_NQR_line_MHz": 0.02}, "H1": {"Vzz_1e21_V_per_m2": 2.43, "asymmetry": 0.13, "isotope": "2H", "quadrupole_coupling_size_MHz": 0.168, "highest_NQR_line_MHz": 0.131}, "H2": {"Vzz_1e21_V_per_m2": 1.55, "asymmetry": 0.12, "isotope": "2H", "quadrupole_coupling_size_MHz": 0.107, "highest_NQR_line_MHz": 0.084}, "H3": {"Vzz_1e21_V_per_m2": 1.17, "asymmetry": 0.21, "isotope": "2H", "quadrupole_coupling_size_MHz": 0.081, "highest_NQR_line_MHz": 0.065}, "P1": {"Vzz_1e21_V_per_m2": -2.75, "asymmetry": 0.91}, "P2": {"Vzz_1e21_V_per_m2": 3.56, "asymmetry": 0.14}, "O1": {"Vzz_1e21_V_per_m2": 7.15, "asymmetry": 0.28, "Vzz_axis": "towards a neighbouring P", "isotope": "17O", "quadrupole_coupling_size_MHz": 4.43, "highest_NQR_line_MHz": 1.31}, "O2": {"Vzz_1e21_V_per_m2": 10.6, "asymmetry": 0.77, "Vzz_axis": "at 35° to the line to its nearest atom, an H", "isotope": "17O", "quadrupole_coupling_size_MHz": 6.57, "highest_NQR_line_MHz": 1.81}, "O3": {"Vzz_1e21_V_per_m2": 7.67, "asymmetry": 0.29, "Vzz_axis": "towards a neighbouring P", "isotope": "17O", "quadrupole_coupling_size_MHz": 4.75, "highest_NQR_line_MHz": 1.4}, "O4": {"Vzz_1e21_V_per_m2": 9.72, "asymmetry": 0.63, "Vzz_axis": "at 41° to the line to its nearest atom, an H", "isotope": "17O", "quadrupole_coupling_size_MHz": 6.02, "highest_NQR_line_MHz": 1.69}, "O5": {"Vzz_1e21_V_per_m2": 7.81, "asymmetry": 0.32, "Vzz_axis": "towards a neighbouring P", "isotope": "17O", "quadrupole_coupling_size_MHz": 4.83, "highest_NQR_line_MHz": 1.42}, "O6": {"Vzz_1e21_V_per_m2": 9.82, "asymmetry": 0.69, "Vzz_axis": "at 38° to the line to its nearest atom, an H", "isotope": "17O", "quadrupole_coupling_size_MHz": 6.08, "highest_NQR_line_MHz": 1.69}}}, "ground_state": {"method": "r²SCAN", "program": "dft", "energy_above_hull_meV_per_atom": 38, "magnetic_order": "none"}, "notes_on_the_results": {"notes": ["By Löwdin's projections, O2's p orbital along the axis of Vzz holds 1.47 electrons, and the two across it 1.79 each on average; O4's p orbital along the axis of Vzz holds 1.49 electrons, and the two across it 1.78 each on average; O6's p orbital along the axis of Vzz holds 1.48 electrons, and the two across it 1.78 each on average. These counts move charge from anions to cations, so they compare only between sites with like neighbours, and to about 0.03 electron. In our tests such counts followed large changes of a gradient, but not always those of about 10%.", "Where the asymmetry is near 1, Vzz's sign and axis say little."]}, "run_times": {"this_property": ["r²SCAN single point with electric field gradients (24 atoms, 5×5×5 k-mesh): 21 s on 16 vCPUs (AMD EPYC).", "r²SCAN single point (24 atoms, 5×5×5 k-mesh): 23 s on 16 vCPUs (AMD EPYC).", "Together these used 12 vCPU-minutes."]}}